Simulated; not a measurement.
{"formula": "Y4RuIr", "space_group": "C2/c", "property": "Mössbauer parameters", "of": {"nucleus": "99Ru"}, "method": {"name": "r²SCAN", "program": "dft", "known_error": "In our tests its isomer shifts missed 11 measured ones by 0.06 mm/s on average, of a range of 1.9."}, "notes": ["The parameters are for atoms at rest. Velocities are for the γ ray of 89.4 keV. The coupling is eQVzz, for the excited level's tabulated quadrupole moment Q of +231 mb (Stone, IAEA, INDC(NDS)-0833, 2021).", "The isomer shift is against Ru metal, from the density at the nucleus by a straight line that is fitted to the measured shifts of 11 sites. Four of those are complex ions, which we calculated in salts of our own choice. We haven't compared this nucleus's calculated couplings with measured ones.", "Spin–orbit coupling is left out, which can move the gradients at and beside Ir. In our tests it moved some heavy elements' by next to nothing, and Bi's in Bi₂Se₃ by over half."], "values": {"sites": {"Ru": {"isomer_shift_mm_per_s": 0.15, "quadrupole_coupling_mm_per_s": -1.05, "Vzz_1e21_V_per_m2": -13.6, "asymmetry": 0.15, "Vzz_axis": "at 65° to its shortest bond (to Y)"}}}, "structure": {"cell": {"a": 8.97, "b": 12.962, "c": 6.344, "beta": 125.11}, "sites": [["Y", "8f", 0.1323, 0.1765, 0.0998], ["Y", "8f", 0.196, 0.4374, 0.2641], ["Ru", "4e", 0, 0.0008, 0.25], ["Ir", "4e", 0, 0.6351, 0.25]], "relaxed_in": "r²SCAN", "starting_structure": "a calculated one from the Alexandria database"}, "ground_state": {"method": "r²SCAN", "program": "dft", "energy_above_hull_meV_per_atom": 10, "magnetic_order": "none"}, "notes_on_the_results": {"notes": ["By Löwdin's projections, Ru's d orbitals hold 7.62 electrons, and dxy + dx²−y² − (dxz + dyz)/2 − dz² is +0.10, with z along the axis of Vzz. These counts move charge from anions to cations, so they compare only between sites with like neighbours, and to about 0.03 electron. A positive imbalance makes Vzz more positive, but uneven p orbitals, which aren't counted, often outweigh it."]}, "run_times": {"this_property": ["r²SCAN single point with electric field gradients, 2 runs (12 atoms): 14 s (320 k-points) and 24 s (640 k-points) on 16 vCPUs (AMD EPYC).", "r²SCAN single point (12 atoms, 320 k-points): 23 s on 16 vCPUs (AMD EPYC).", "Together these used 16 vCPU-minutes."]}}